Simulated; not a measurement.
{"formula": "W7MoSe16", "space_group": "P-6m2", "property": "point defect", "of": {"defect": "interstitial Se"}, "method": {"name": "r²SCAN+rVV10 supercell at one k-point, searched from several starting structures in PBEsol, corrected for its size, and set against HSE06's band edges", "program": "VASP 6.6.1, with our DFT code for the band edges and the permittivity, and pydefect 0.10.1 for the correction", "known_error": "This sort of defect wasn't checked systematically, but donors' levels deeper than 0.1 eV were 0.4 eV from measured ones on average, and anion vacancies' 0.6 eV; formation energies were 0.5 eV off for Schottky and Frenkel pairs, nearly all in halides, and a like calculation of neutral oxygen vacancies was 0.8 eV off."}, "notes": ["Charges from 0 to −2 were calculated, in a supercell of 72 atoms whose images lie 11.4 Å apart. There, at one mean-value k-point, away from Γ, VASP relaxed ten defect structures with PBEsol, and then, with r²SCAN+rVV10, the best at each charge that the defect held. A relaxation stops, often at its first step in the second functional, once it is predicted to gain under 4 meV more in the first or 8 meV in the second, and that gain is counted. One that runs out of steps may have up to 50 meV left. The size correction (after Kumagai and Oba) uses a static permittivity of 6.4 to 14.8 by axis.", "Each charge's spin was chosen in PBEsol, at a k-point that splits degenerate levels, so a higher one may be the true one. Only its likeliest places were calculated, so a lower one may have been missed. Only the nearest neighbours are listed, so longer bonds may be left out."], "caution": "The crystal's structure or ground state is in some doubt; see the notes after the results.", "values": {"host_band_gap_eV": 1.48, "stable_charges": [0, -2], "further_charges_may_be_stable": true, "transition_levels": [{"charges": "0/-2", "above_valence_band_eV": 1.28, "below_conduction_band_eV": 0.2}], "formation_energy_with_fermi_level_at_valence_band_top_eV": {"0": 3.77, "-1": 5.18, "-2": 6.33}, "formation_energy_with_fermi_level_in_mid_gap_eV": 3.77, "growth_for_these_energies": {"favours_the_defect": "most", "chemical_potentials_from_elements_at_0_K_eV": {"Se": 0.0}, "in_equilibrium_with": ["elemental Se"]}, "opposite_growth": {"chemical_potentials_from_elements_at_0_K_eV": {"Se": -0.92}, "in_equilibrium_with": ["elemental W", "solid W₂MoSe₆ from our own calculations"], "adds_to_formation_energy_eV": 0.92}, "capture_of_a_carrier": {"charge_before": -2, "captures": "hole", "zero_phonon_line_eV": 1.15, "relaxation_energy_eV": 0.13, "mean_phonon_energy_meV": 14, "huang_rhys_factor": null, "classical_barrier_to_nonradiative_capture_eV": 1.95, "emission_peak_if_radiative_eV": 1.02, "emission_width_at_300_K_eV": 0.2}}, "structure": {"cell": {"a": 6.602, "c": 13.143}, "sites": [["W", "1a", 0, 0, 0], ["W", "3j", 0.5, 0.5, 0], ["W", "3k", 0.8327, 0.1673, 0.5], ["Mo", "1d", "1/3", "2/3", 0.5], ["Se", "2g", 0, 0, 0.3737], ["Se", "2h", "1/3", "2/3", 0.1267], ["Se", "6n", 0.5001, 0.4999, 0.3734], ["Se", "6n", 0.8333, 0.1667, 0.1267]], "relaxed_in": "r²SCAN+rVV10", "starting_structure": "an ordered model of a disordered alloy, made by putting other elements into a structure from the Materials Project or the Crystallography Open Database and relaxing it with the learned potential PET-OMat"}, "ground_state": {"method": "r²SCAN+rVV10", "program": "our DFT code", "energy_above_hull_meV_per_atom": 0, "magnetic_order": "none"}, "notes_on_the_results": {"notes": ["Aligned by the mean electrostatic potential, HSE06's valence-band top lies 0.19 eV below r²SCAN+rVV10's, and its conduction-band bottom 0.20 eV above r²SCAN+rVV10's, whose gap is 1.09 eV with the supercell's settings. These values leave out spin–orbit coupling, which narrows the ground state's gap by 0.07 eV. Unless it is said below, a deep level stays put while those edges move, so its depth changes by that edge's shift.", "The level (0/−2) takes more than one electron at once (negative U), and there the charge −1 lies 0.13 eV higher.", "At a charge of −2, it has 6 Se at 2.65 to 2.70 Å. At a charge of 0, it has 2 Se at 2.32 Å.", "At a charge of −2 the defect can capture a hole from the valence-band top, which frees 1.15 eV. The atoms then move, by 7.7 amu^½ Å in mass-weighted distance, and give 0.13 eV to phonons, so the emission peaks at 1.02 eV. By the forces that set off that motion, the phonons' mean energy is 14 meV, and so the Huang–Rhys factor is 9.8. That makes the band 0.10 eV wide at half its height in the cold, and 0.20 eV at 300 K. The two states' parabolas cross 2.0 eV up, which is the classical barrier to capture without light. Any error in HSE06's gap passes into these energies. This capture is at the level (−1/−2), 1.15 eV above the valence-band top and 0.33 eV below the conduction-band bottom. That isn't among the levels above, since the state at a charge of −1 misses being stable by 0.13 eV where it comes nearest. In that state, with one unpaired electron and 75% of the atoms' spin on one Se, one Mo and one W, it has 6 Se at 2.55 to 2.75 Å. Stiff modes rule the phonons' mean energy, and far softer ones the atoms' motion, so that Huang–Rhys factor can't be trusted. In our tests in GaN, this method's emission peaks were 0.15 to 0.9 eV too low.", "At a charge of 0 at least one starting structure didn't settle, or rearranged the whole cell, and is left out. No run was made at a positive charge, since the search stops where PBEsol shows no level of the defect's own for more holes, so such a state isn't ruled out. That near the conduction-band bottom, and at so high a charge, (0/−2) may not lie in the gap at all, given the error of the correction for the cell's size.", "The remaining notes are on the crystal's structure and ground state.", "At its size, the gap in r²SCAN+rVV10 is typically 20 to 40% too narrow, by our tests, and can be under half the real one."]}, "run_times": {"this_property": ["Our DFT code, r²SCAN single point, 2 runs (24 atoms): 18 s (32 k-points) and 41 s (108 k-points) on 4 vCPUs (AMD EPYC 9R45).", "Our DFT code, r²SCAN single point with band energies (24 atoms, 32 k-points, bands at 40 k-points): 27 s on 16 vCPUs (AMD EPYC).", "Our DFT code, r²SCAN single point with band energies, 3 runs (24 atoms): from 33 s (32 k-points, bands at 8 k-points) to 36 s (75 k-points, bands at 4 k-points) on 4 vCPUs (AMD EPYC), summing to 1.7 min.", "Our DFT code, HSE06 single point with band energies (24 atoms, 32 k-points, bands at 2 k-points): 2.4 min on 32 vCPUs (AMD EPYC).", "Our DFT code, r²SCAN DFPT Γ-point phonons, permittivity and Born charges with their ground state (24 atoms, 75 k-points, further k-points of its own for the field's response): 4.9 min on 16 vCPUs (AMD EPYC).", "pydefect, finite-size charge corrections, 17 runs: 2 to 5 s each on 4 vCPUs (AMD EPYC), summing to 50 s.", "Its runs, timed or not, include those on the perfect crystal, and any on an element, but not those behind its hull of competing phases."]}}